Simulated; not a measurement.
{"formula": "PbSn2Br6", "space_group": "R-3m", "property": "effective masses", "method": {"name": "r²SCAN+rVV10 without spin–orbit coupling or phonons, as the bare bands' conductivity masses, averaged over each edge's carriers at 300 K", "program": "The DFT code and BoltzTraP2 26.3.1", "known_error": "Without spin–orbit coupling, masses in compounds of Tl, Pb, Bi, Po or At can be far off, and in our tests on two lead chalcogenides were about four times the measured ones or more."}, "notes": ["A carrier's mass is the harmonic mean over directions.", "The distance to the next band is the least at one k-point, among the states within 0.1 eV of the edge.", "Spin–orbit coupling on its heavy atoms can change the masses markedly.", "Coordinates of k are in the reciprocal axes of the conventional cell.", "The remaining notes are on the crystal's structure and ground state.", "Without spin–orbit coupling, the gap in r²SCAN+rVV10 of a halide of Tl or Pb is typically about 10% too narrow.", "With spin–orbit coupling a gap in r²SCAN+rVV10 is usually too narrow, so it needn't be nearer the real one than the gap without."], "values": {"electron_mass_mₑ": 0.5, "electron_masses_by_direction_mₑ": {"in the ab plane": 0.34, "along c": 9.2}, "electron_density_of_states_mass_mₑ": 0.64, "effective_density_of_conduction_states_at_300_K_per_cm3": 1.3e+19, "conduction_bottom_at": "zone-boundary point k = (0, 0, 1.5)", "distance_to_the_next_conduction_band_eV": 0.11, "hole_mass_mₑ": 1.8, "hole_masses_by_direction_mₑ": {"in the ab plane": 1.2, "along c": 28}, "hole_density_of_states_mass_mₑ": 3.2, "effective_density_of_valence_states_at_300_K_per_cm3": 1.5e+20, "valence_top_at": "near k = (0.32, 0.32, 1.5)", "distance_to_the_next_valence_band_eV": 0.14}, "structure": {"cell": {"a": 4.338, "c": 56.693}, "sites": [["Pb", "3a", 0, 0, 0], ["Sn", "6c", 0, 0, 0.4448], ["Br", "6c", 0, 0, 0.0824], ["Br", "6c", 0, 0, 0.1928], ["Br", "6c", 0, 0, 0.3032]], "relaxed_in": "r²SCAN+rVV10", "starting_structure": "a calculated one from the Open Quantum Materials Database"}, "ground_state": {"method": "r²SCAN+rVV10", "program": "dft", "energy_above_hull_meV_per_atom": 49, "magnetic_order": "none"}, "run_times": {"this_property": ["r²SCAN+rVV10 single point with band energies, 3 runs (9 atoms, 49 k-points): from 8 s (bands at 1 k-point) to 14 s (bands at 28 k-points) on 4 vCPUs, summing to 34 s.", "r²SCAN+rVV10 single point with band energies, 4 runs (9 atoms, 49 k-points): from 5 s (bands at 249 k-points) to 33 s (bands at 320 k-points) on 16 vCPUs (AMD EPYC), summing to 53 s.", "BoltzTraP2, band interpolation and Boltzmann transport (9 atoms, 5 bands, 443 irreducible k-points): 16 s on 4 vCPUs (Intel Xeon).", "Together these used 17 vCPU-minutes."]}}